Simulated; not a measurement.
{"formula": "KCu2InF8", "space_group": "I422", "property": "electric field gradients and quadrupole couplings", "method": {"name": "r²SCAN+U (U = 3 eV on Cu)", "program": "dft", "known_error": "In our tests on 74 crystals, none a known magnet or with a U, 83 quadrupole couplings lay typically 10% from the measured ones, but small ones can be far off, and in four salts with nearly degenerate d orbitals Fe's Mössbauer splittings were mostly 1.6 to 3 times too large."}, "notes": ["The gradients are for atoms at rest. Vzz is the tensor's principal value of largest size. A coupling is the size of eQVzz/h, for the isotope's tabulated quadrupole moment Q (Stone, IAEA, INDC(NDS)-0833, 2021).", "Spin–orbit coupling is left out, which can move the gradients at and beside In. In our tests it moved some heavy elements' by next to nothing, and Bi's in Bi₂Se₃ by over half.", "The gradients are those of the magnetic state, whose order, uneven filling of the orbitals or slight distortion can give a site a gradient or an asymmetry that the structure's symmetry forbids. Where it makes a site's atoms differ, the largest is given. An NQR line leaves out the hyperfine field of that order, which would split it.", "The remaining notes are on the crystal's structure and ground state.", "In our tests on five chlorides and bromides, the gap in r²SCAN with a U was up to 1.5 eV too narrow. We have tested no fluoride, whose gap may be several eV too narrow.", "r²SCAN+U can choose the wrong magnetic order, or give one to a crystal that really has none."], "caution": "The crystal's structure or ground state is in some doubt; see the notes after the results.", "values": {"sites": {"K": {"Vzz_1e21_V_per_m2": 2.92, "asymmetry": 0.0, "isotope": "39K", "quadrupole_coupling_size_MHz": 4.26, "highest_NQR_line_MHz": 2.13}, "Cu": {"Vzz_1e21_V_per_m2": -17.0, "asymmetry": 0.07, "Vzz_axis": "at right angles to c", "isotope": "63Cu", "quadrupole_coupling_size_MHz": 90.5, "highest_NQR_line_MHz": 45.3}, "In": {"Vzz_1e21_V_per_m2": 2.41, "asymmetry": 0.0, "isotope": "115In", "quadrupole_coupling_size_MHz": 45.1, "highest_NQR_line_MHz": 7.51}, "F": {"Vzz_1e21_V_per_m2": 10.8, "asymmetry": 0.4}}}, "structure": {"cell": {"a": 5.574, "c": 9.991}, "sites": [["K", "2a", 0, 0, 0], ["Cu", "4d", 0, 0.5, 0.25], ["In", "2b", 0, 0, 0.5], ["F", "16k", 0.1434, 0.2961, 0.6209]], "relaxed_in": "r²SCAN+U (U = 3 eV on Cu)", "starting_structure": "a calculated one, made by putting other elements into a structure from the Materials Project or the Crystallography Open Database and relaxing it with the learned potential PET-OMat"}, "ground_state": {"method": "r²SCAN+U", "program": "dft", "energy_above_hull_meV_per_atom": 32, "magnetic_order": "antiferromagnetic"}, "notes_on_the_results": {"notes": ["Among the atoms of Cu, Vzz lies along 2 different directions.", "By Löwdin's projections, Cu's d orbitals hold 9.16 electrons, and dxy + dx²−y² − (dxz + dyz)/2 − dz² is −0.76, with z along the axis of Vzz. These counts move charge from anions to cations, so they compare only between sites with like neighbours, and to about 0.03 electron. A positive imbalance makes Vzz more positive, but uneven p orbitals, which aren't counted, often outweigh it.", "The remaining notes are on the crystal's structure and ground state.", "The electrons with a U may settle in several states, and this is the lowest that a search found in this cell."]}, "run_times": {"this_property": ["r²SCAN+U single point with electric field gradients (24 atoms, 128 k-points, spin-polarised): 65 s on 16 vCPUs (Intel Xeon).", "r²SCAN+U single point (24 atoms, 128 k-points, spin-polarised): 29 s on 16 vCPUs (AMD EPYC).", "Together these used 25 vCPU-minutes."]}}